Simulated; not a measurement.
{"property": "XPS core-level shifts at a defect", "host": "germanium", "formula": "Ge", "space_group": "Fd-3m", "defect": "a vacancy of Ge", "symbol": "v_Ge(-4)", "charge": -4, "series": ["Core-level shifts of the host's atoms around native defects in germanium"], "method": "Every value is calculated by DFT, and not measured, in the plane-wave PAW program VASP 6.6.1. The cell has 216 sites, on the measured lattice (at 298 K, doi:10.1107/S0021889875010965), with one mean-value k-point, a cutoff of 410 eV, a finer grid for the density than usual and the PAW files Ge_GW. The Ge that gets a hole has Ge_d_GW instead, whose d shell is in the valence, both with the hole and without, but not in the relaxation or the table of atoms. The start is the lowest state of this charge in an earlier search of many sites, shapes and spins, in r²SCAN and HSE06. Its relaxation is in the meta-GGA r²SCAN, as a closed shell. That state's bonds, charges and core levels are used to choose at most three atoms, within 5.5 Å of the defect. On that structure, r²SCAN, the screened hybrid HSE06 and the GGA PBEsol give each one's binding energy as the difference of two total energies (ΔSCF), without and with a whole core hole. Its electron leaves the cell, the valence electrons relax, and the atoms and the other core electrons are held. The hole has no spin, and there is no spin–orbit coupling. Such an energy holds a constant of the PAW file, so only its shift is given, from a reference in the same supercell. Our own code aligns each cell with the perfect one by its far atoms' core levels, and takes out the potential of a charged defect's images, as Kumagai and Oba's point charges (Phys. Rev. B 89, 195205) in the crystal's calculated static permittivity. Bader charges are from critic2, with the smooth valence density summed in the whole density's basins, so they can differ from all-electron ones. The warm-ups start from neutral atoms' density, which in a charged cell draws a harmless warning from VASP's mixer (BRMIX).", "definitions": "A positive shift is to a higher binding energy. It's that between two peaks of one sample, with one Fermi level, in the limit of few defects. A defect that moves the Fermi level also moves all the peaks together, which isn't counted. A charged defect's own potential is counted, with no screening by free carriers or by a nearby defect of the other sign. The initial-state part is from the Kohn–Sham core level in the ground state, and the screening part is the rest, which is negative where the electrons screen the hole better than at the reference. The final state is the one that an SCF with a closed shell reached, and there are no satellites, widths or intensities. Few atoms lie beside a dilute defect, so a shift doesn't show that its peak could be seen. A small v is a vacancy.", "lab_check": "This method missed its lab check, whose mark was a mean miss of 25%. On 36 shifts of a host's atom with one or two known bonds changed, r²SCAN's mean miss was 0.63 eV, or 56% of the measured shifts' mean size (59% in HSE06 and 52% in PBEsol). Of the 34 that were measured at 0.3 eV or more, it gave 33 the right sign and 1 almost no shift, but it gave the smaller shift of Si–H in silicon the wrong sign. All are lines of O, C, Si, Ge or As, so no metal's line was checked, and none was measured at a lone defect in a bulk crystal. They are of the same bond at a surface, at an interface or in a film, where its strain, screening and charge differ. Our shift was too large in 13 of the 14 where our defect was charged (mostly O–H), and too small in 15 of the 22 where it was neutral. On 6 shifts between two forms of a guest, mostly in heavily doped or implanted samples, r²SCAN's mean miss was 2.55 eV (89%), with every sign right. Most of that miss is from two shifts in SiO₂ between forms of opposite charge, which it made about 2.5 times too large.", "known_error": "In our tests in r²SCAN, a cell about twice as large moved 35 shifts at 16 charged defects by a mean 0.02 eV (1.5% of their mean size) and at most 0.08, and 12 shifts at 6 neutral ones by a mean 0.04 eV (6%) and at most 0.15, at a deep defect in silicon. A cutoff of 600 eV with harder PAW files for the light elements moved 20 shifts by a mean 0.01 eV (0.7%). Like atoms' core levels in the perfect cells differ by up to 0.04 eV, and mostly by under 0.01, so a shift of under 0.1 eV means little. Searching 61 defects again, with three times the random moves, found a lower state at 7 of their 183 stable charges (4%).", "notes": ["With one k-point, atoms that should be alike beside a deep defect in silicon can differ in their places and shifts, and the most shifted of them is the one given. This host's narrow gap probably gives it the same error."], "lines": [{"line": "Ge 2p", "atom": "Ge3", "which": "the Ge whose bonds the defect changes most, or one of several such, which is on or near a site of its own, 2.0 Å from the nearest part of the defect", "neighbours_in_r²SCAN": "4 Ge at 2.50 to 3.09 Å", "Bader_charge_in_r²SCAN_e": 0.07, "against": "the line of Ge in the perfect crystal", "note": "With the hole the lowest empty level lies only 0.15 eV in PBEsol above the highest filled one, at this k-point. So some charge may have fallen towards that hole, or another final state may lie close by, and this shift is less sure.", "shift_eV": {"r²SCAN": -1.38, "HSE06": -1.38, "PBEsol": -1.24}, "agreement_between_methods": "The three methods agree on the sign. They span 0.14 eV, or 10% of their mean size.", "parts_in_r²SCAN_eV": {"initial_state": -1.38, "screening": 0.0}, "alignment_and_images_included_in_r²SCAN_eV": -0.61, "reference_sites_in_r²SCAN": [{"neighbours": "4 Ge at 2.45 Å", "Bader_charge_e": 0.0}]}], "structure_in_r²SCAN": {"shape": "A 4-fold site of Ge is empty.", "largest_force_eV_per_Å": 0.02, "triplet_above_the_closed_shell_at_this_structure_and_k_point_eV": 0.41, "primitive_cell_Å": ["0.0000 2.8289 -2.8289", "-2.8285 -2.8288 0.0000", "0.0000 2.8289 2.8289"], "supercell_matrix": [[3, 6, 3], [3, 0, 3], [3, 0, -3]], "nearest_image_Å": 17}, "run_times": ["r²SCAN relaxation in VASP, with core levels and a triplet's single point (215 atoms): 2,896 s on 16 vCPUs (AMD EPYC).", "r²SCAN relaxation of the perfect cell in VASP, with core levels (216 atoms): 403 s on 16 vCPUs (AMD EPYC).", "r²SCAN single point in VASP, and its Bader charges in critic2, 2 runs (215 to 216 atoms): 897 to 1,062 s each on 16 vCPUs (AMD EPYC).", "r²SCAN single points without a core hole and with each, in VASP, from a semilocal warm-up, 2 runs (215 to 216 atoms): 1,184 to 1,218 s each on 16 vCPUs (AMD EPYC).", "HSE06 single point without a core hole, in VASP, from a semilocal warm-up, 3 runs (215 to 216 atoms): 1,335 to 2,029 s each on 16 vCPUs (AMD EPYC, Intel Xeon).", "HSE06 single point with a core hole, in VASP, from a semilocal warm-up, 2 runs (215 to 216 atoms): 1,995 to 2,383 s each on 16 vCPUs (AMD EPYC).", "PBEsol single points without a core hole and with each, in VASP, from a semilocal warm-up, 2 runs (215 to 216 atoms): 339 to 379 s each on 16 vCPUs (AMD EPYC, Intel Xeon).", "PBEsol single point without a core hole, in VASP, from a semilocal warm-up (216 atoms): 180 s on 16 vCPUs (AMD EPYC)."]}